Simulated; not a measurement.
{"material": "Zn(0001) on CaZrO₃(001) (orthorhombic perovskite structure)", "family": "metal films on oxides and halides", "design": {"metal": "Zn(0001)", "substrate": "CaZrO3(001)"}, "interface": "Zn(0001) on CaZrO₃(001) (orthorhombic perovskite structure)", "metal_structure": "hcp", "model": "A clean film on a clean face, at 0 K. It is strained to a common cell with at least six of its atoms to a layer, and never to a smaller one or a multiple of that, even where the two lattices match, so it usually meets the face at many different sites. The work of adhesion is the work to part them, or twice the metal's surface energy if that is less. The contact angle follows from it by the Young–Dupré equation.", "method": "r²SCAN+rVV10 with PAW at 450 eV, in the DFT code. The learned potential PET-MAD searched for the face's reconstruction and the film's placing, and DFT relaxed the lowest that it found, with the ceramic's lower half held and the film's outer layers rigid. There is no dipole correction. The metal's surface energy is for the film's own strain, by r²SCAN+rVV10, with its own PAW datasets and a smooth cutoff centred on 360 eV. The crystal was strained in the plane as the film is, and its planes' spacing was relaxed. A slab of eight such planes, with one cell in the plane and so no room to reconstruct, was relaxed along its normal, and counted from that crystal. Left free, its planes had moved sideways by under 0.5 Å. With no strain that method gives 0.58 J/m², against 0.58 at 450 eV in the DFT code. Each material's crystal, the ceramic's surface energy and an insulator's band edges were calculated once beforehand, and aren't among this design's timed runs. The crystals and edges are from the DFT code, and a surface energy whose method isn't given above is from the DFT code.", "check_against_measurements": {"summary": "The work of adhesion was compared with published wetting, mostly read at second hand (Harding 1970, Ogino 1973, Li 1992, Gladkikh 2015, and others). Nearly all is of liquid drops, whose works were divided by 0.78, the median ratio of the liquids' measured tensions to the calculated surface energies. On 46 pairs, changes were 0.73 J/m² off, against 0.84 for predicting none, but changes of substrate alone were no better than predicting none, and Fe, Co and Ni on silica came out about 1 J/m² too low. So the least change is supported only for a change of metal. A single contact angle, fitted to all pairs, does better, at 0.60. Pairs that reacted in the laboratory were left out, though some are allowed here, such as Ti on MgO. The angle was not scored, and the height and the barrier are unchecked. Three pairs that were found later, on Y₂O₃ and BaTiO₃, were missed by 0.4 to 0.6 J/m², and leave those figures nearly as they are. Only 16 of the listed crystals were compared, so the rest are unchecked, as are films of Sb, Bi and compounds.", "properties": {"work of adhesion": {"bar": "missed, with an error in a change of 0.73 J/m² where at most 0.45 was allowed, and 73% of signs right where 80% were needed", "least_change_taken_as_resolved": "0.8 J/m²"}}, "failed": {"a work of adhesion's change between two substrates": "an error in a change of 0.68 J/m², against a bar of 0.45 and 0.60 for predicting no change"}}, "caution": "Some of these results are doubtful; see the notes after them.", "work_of_adhesion_J_per_m2": 0.74, "work_to_part_J_per_m2": 0.74, "work_to_part_before_sides_relax_J_per_m2": 1.01, "work_to_part_by_PET_MAD_J_per_m2": 0.47, "given_back_as_sides_relax_J_per_m2": {"film": 0.15, "ceramic": 0.13}, "contact_angle_degrees": 84, "metal_surface_energy_J_per_m2": 0.67, "ceramic_surface_energy_mean_of_both_faces_J_per_m2": 1.5, "first_layer_above_highest_ceramic_atom_angstrom": 2.3, "first_layer_to_nearest_ceramic_atom": {"Zn–O": {"least_angstrom": 2.04, "mean_angstrom": 2.97, "film_atoms": 22, "film_atoms_near_the_least": 7, "near_means_within_angstrom": 0.35}, "Zn–Ca": {"least_angstrom": 3.11, "mean_angstrom": 3.6, "film_atoms": 22, "film_atoms_near_the_least": 10, "near_means_within_angstrom": 0.35}, "Zn–Zr": {"least_angstrom": 3.23, "mean_angstrom": 3.83, "film_atoms": 22, "film_atoms_near_the_least": 10, "near_means_within_angstrom": 0.35}}, "in_the_top_angstrom_of_a_cell_of_the_bare_face": "4 O, 2 Ca and 2 Zr", "area_angstrom2": 138.0, "film_principal_strains": [0.0524, 0.0043], "angle_as_laid_between_film_shortest_in_plane_bond_and_face_shortest_repeat_degrees": 7.9, "k_mesh": [3, 2, 1], "electron_barrier_with_HSE06_edges_eV": 1.72, "ceramic_HSE06_gap_on_its_mesh_eV": 5.66, "barrier_range_over_the_middle_atoms_eV": 0.48, "barrier_definition": "The bulk's HSE06 conduction edge, lined up on the electrostatic potential at the slab's middle atoms, less the slab's r²SCAN+rVV10 Fermi level. The range is the span of those atoms' line-ups. That span is between single sites of a thin, relaxed slab, and isn't the mean's error. In 173 test designs the innermost atoms alone moved the mean by at most about 0.25 eV.", "bulk_HSE06_and_r2SCAN_edges_seconds_on_16_CPUs": 69, "crystals": ["CaZrO₃ is indexed in Pnma, with a = 5.755 Å, b = 7.991 Å, c = 5.565 Å, as DFT relaxed it. It started from the Crystallography Open Database's entry 1532747, which PET-MAD relaxed first."], "structure_relaxed_by_PET_MAD": {"cell_angstrom": [[5.755, 7.991, 0.0], [-11.511, 7.991, 0.0], [0.0, 0.0, 30.529]], "elements": ["O", "O", "O", "O", "O", "O", "O", "O", "O", "Ca", "Ca", "Ca", "Zr", "Zr", "Zr", "Zr", "Zr", "Zr", "Ca", "Ca", "Ca", "O", "O", "O", "O", "O", "O", "O", "O", "O", "O", "O", "O", "O", "O", "O", "O", "O", "O", "Ca", "Ca", "Ca", "Zr", "Zr", "Zr", "Zr", "Zr", "Zr", "Ca", "Ca", "Ca", "O", "O", "O", "O", "O", "O", "O", "O", "O", "O", "O", "O", "O", "O", "O", "O", "O", "O", "Ca", "Ca", "Ca", "Zr", "Zr", "Zr", "Zr", "Zr", "Zr", "Ca", "Ca", "Ca", "O", "O", "O", "O", "O", "O", "O", "O", "O", "O", "O", "O", "O", "O", "O", "O", "O", "O", "Ca", "Ca", "Ca", "Zr", "Zr", "Zr", "Zr", "Zr", "Zr", "Ca", "Ca", "Ca", "O", "O", "O", "O", "O", "O", "O", "O", "O", "Zn", "Zn", "Zn", "Zn", "Zn", "Zn", "Zn", "Zn", "Zn", "Zn", "Zn", "Zn", "Zn", "Zn", "Zn", "Zn", "Zn", "Zn", "Zn", "Zn", "Zn", "Zn", "Zn", "Zn", "Zn", "Zn", "Zn", "Zn", "Zn", "Zn", "Zn", "Zn", "Zn", "Zn", "Zn", "Zn", "Zn", "Zn", "Zn", "Zn", "Zn", "Zn", "Zn", "Zn", "Zn", "Zn", "Zn", "Zn", "Zn", "Zn", "Zn", "Zn", "Zn", "Zn", "Zn", "Zn", "Zn", "Zn", "Zn", "Zn", "Zn", "Zn", "Zn", "Zn", "Zn", "Zn", "Zn", "Zn", "Zn", "Zn", "Zn", "Zn", "Zn", "Zn", "Zn", "Zn", "Zn", "Zn", "Zn", "Zn", "Zn", "Zn", "Zn", "Zn", "Zn", "Zn", "Zn", "Zn"], "positions_angstrom": [[-0.846, 11.922, 5.5], [-6.602, 11.922, 5.5], [-0.846, 3.932, 5.5], [-0.846, 8.054, 5.5], [-6.602, 8.054, 5.5], [4.909, 8.054, 5.5], [-3.098, 13.984, 5.687], [2.657, 5.993, 5.687], [-3.098, 5.993, 5.687], [-5.513, 9.988, 6.229], [0.242, 1.998, 6.229], [0.242, 9.988, 6.229], [-2.593, 7.918, 6.335], [-8.348, 7.918, 6.335], [3.162, 7.918, 6.335], [-2.593, 12.058, 6.335], [-8.348, 12.058, 6.335], [-2.593, 4.067, 6.335], [-5.456, 5.993, 6.01], [-5.456, 13.984, 6.01], [0.3, 5.993, 6.01], [-3.128, 9.988, 6.313], [-8.883, 9.988, 6.313], [2.628, 9.988, 6.313], [-4.534, 12.345, 7.431], [1.221, 4.354, 7.431], [-4.534, 4.354, 7.431], [-10.289, 7.632, 7.431], [1.222, 7.632, 7.431], [-4.534, 7.632, 7.431], [-1.828, 12.348, 8.133], [-7.583, 12.348, 8.133], [-1.828, 4.357, 8.133], [-7.583, 7.628, 8.133], [3.927, 7.628, 8.133], [-1.828, 7.628, 8.133], [-0.276, 9.988, 8.465], [-6.031, 9.988, 8.465], [-0.276, 1.998, 8.465], [-3.182, 13.983, 9.084], [2.573, 5.993, 9.084], [-3.182, 5.993, 9.084], [-5.693, 7.994, 9.065], [-11.448, 7.994, 9.065], [0.063, 7.994, 9.065], [-5.693, 11.983, 9.065], [0.062, 3.992, 9.065], [-5.693, 3.992, 9.065], [-2.555, 9.988, 9.221], [-8.31, 9.988, 9.221], [-2.555, 1.997, 9.221], [-5.532, 13.984, 9.666], [0.223, 5.993, 9.666], [-5.532, 5.993, 9.666], [-4.026, 11.525, 10.206], [1.729, 3.535, 10.206], [-4.026, 3.535, 10.206], [-4.026, 8.452, 10.206], [-9.781, 8.452, 10.206], [1.729, 8.452, 10.206], [-1.163, 11.51, 10.808], [-6.926, 11.511, 10.812], [-1.166, 3.524, 10.81], [-1.16, 8.458, 10.811], [-6.924, 8.469, 10.812], [4.581, 8.472, 10.805], [-8.428, 5.99, 11.342], [3.121, 5.988, 11.381], [-2.645, 5.996, 11.348], [-5.451, 9.999, 11.813], [0.304, 1.996, 11.814], [0.298, 9.98, 11.822], [-2.831, 8.001, 11.924], [-8.582, 8.009, 11.939], [2.93, 8.007, 11.931], [-2.823, 11.974, 11.925], [-8.582, 11.958, 11.942], [-2.838, 3.98, 11.93], [-6.075, 6.002, 11.895], [-6.033, 13.978, 11.894], [-0.303, 5.976, 11.876], [-3.151, 9.991, 12.515], [-8.904, 9.981, 12.582], [2.592, 9.989, 12.56], [-4.743, 12.308, 12.846], [1.01, 4.335, 12.857], [-4.744, 4.364, 12.856], [-10.512, 7.676, 12.828], [1.012, 7.623, 12.857], [-4.726, 7.626, 12.872], [-1.698, 12.334, 13.63], [-7.494, 12.276, 13.671], [-1.734, 4.392, 13.604], [-7.451, 7.513, 13.585], [4.035, 7.69, 13.647], [-1.754, 7.721, 13.668], [-0.174, 9.978, 14.43], [-6.053, 9.972, 14.354], [-0.253, 2.022, 14.458], [-8.374, 5.959, 15.104], [3.221, 5.972, 15.047], [-2.644, 6.04, 15.095], [-5.61, 7.96, 14.6], [-11.289, 7.956, 14.607], [0.205, 7.908, 14.625], [-5.534, 12.004, 14.623], [0.135, 4.08, 14.603], [-5.543, 4.036, 14.618], [-2.554, 9.929, 14.737], [-8.4, 10.125, 14.891], [-2.63, 1.925, 14.827], [-5.836, 13.974, 15.088], [-0.266, 6.016, 15.191], [-5.876, 5.989, 15.285], [-3.754, 11.769, 15.493], [1.887, 4.056, 15.58], [-3.753, 3.878, 15.488], [-3.857, 8.198, 15.541], [-9.499, 8.119, 15.478], [1.973, 7.955, 15.56], [2.257, 7.606, 17.534], [1.406, 4.474, 17.515], [0.209, 2.191, 18.09], [4.901, 7.804, 18.043], [0.652, 9.576, 18.193], [-0.602, 7.181, 17.985], [-1.237, 4.412, 18.058], [3.325, 9.936, 18.245], [-1.986, 9.399, 18.146], [-3.032, 6.319, 18.261], [-3.956, 3.936, 17.505], [-3.534, 11.522, 17.474], [-4.347, 8.49, 17.476], [-5.627, 6.12, 17.523], [-0.871, 11.771, 18.076], [-5.058, 13.608, 18.139], [-6.31, 11.218, 17.871], [-6.948, 8.44, 17.94], [-2.444, 13.931, 18.253], [-7.765, 13.418, 18.228], [-8.68, 10.361, 18.262], [-9.702, 8.048, 17.499], [2.102, 8.894, 20.387], [1.214, 6.262, 19.619], [0.097, 3.856, 20.408], [4.734, 9.308, 20.39], [0.555, 11.16, 20.358], [-0.463, 8.513, 20.441], [-1.416, 5.995, 20.38], [-2.582, 3.559, 20.335], [-2.087, 10.77, 20.432], [-3.077, 8.166, 20.279], [-4.179, 5.646, 20.458], [-3.634, 12.91, 20.406], [-4.558, 10.269, 19.609], [-5.66, 7.824, 20.369], [-1.007, 13.328, 20.354], [-5.176, 15.141, 20.348], [-6.188, 12.495, 20.391], [-7.126, 9.991, 20.365], [-8.307, 7.578, 20.29], [3.688, 6.785, 20.467], [2.704, 4.186, 20.346], [-9.912, 9.646, 20.443], [2.325, 7.339, 22.659], [1.279, 4.797, 22.659], [0.232, 2.254, 22.659], [4.941, 7.703, 22.659], [0.755, 9.519, 22.659], [-0.291, 6.976, 22.659], [-1.337, 4.434, 22.659], [3.372, 9.882, 22.659], [-1.861, 9.156, 22.659], [-2.907, 6.613, 22.659], [-3.954, 4.07, 22.659], [-3.43, 11.335, 22.659], [-4.477, 8.792, 22.659], [-5.523, 6.25, 22.659], [-0.814, 11.698, 22.659], [-5.0, 13.514, 22.659], [-6.046, 10.972, 22.659], [-7.093, 8.429, 22.659], [-2.384, 13.877, 22.659], [-7.616, 13.151, 22.659], [-8.662, 10.608, 22.659], [-9.709, 8.066, 22.659], [2.151, 8.913, 25.03], [1.104, 6.371, 25.03], [0.058, 3.828, 25.03], [4.767, 9.277, 25.03], [0.581, 11.093, 25.03], [-0.465, 8.55, 25.03], [-1.512, 6.008, 25.03], [-2.558, 3.465, 25.03], [-2.035, 10.729, 25.03], [-3.081, 8.187, 25.03], [-4.128, 5.644, 25.03], [-3.605, 12.909, 25.03], [-4.651, 10.366, 25.03], [-5.698, 7.824, 25.03], [-0.989, 13.272, 25.03], [-5.174, 15.088, 25.03], [-6.221, 12.546, 25.03], [-7.267, 10.003, 25.03], [-8.314, 7.46, 25.03], [3.72, 6.734, 25.03], [2.674, 4.192, 25.03], [-9.883, 9.64, 25.03]]}, "structure_relaxed_by_DFT": {"cell_angstrom": [[5.755, 7.991, 0.0], [-11.511, 7.991, 0.0], [0.0, 0.0, 30.529]], "elements": ["O", "O", "O", "O", "O", "O", "O", "O", "O", "Ca", "Ca", "Ca", "Zr", "Zr", "Zr", "Zr", "Zr", "Zr", "Ca", "Ca", "Ca", "O", "O", "O", "O", "O", "O", "O", "O", "O", "O", "O", "O", "O", "O", "O", "O", "O", "O", "Ca", "Ca", "Ca", "Zr", "Zr", "Zr", "Zr", "Zr", "Zr", "Ca", "Ca", "Ca", "O", "O", "O", "O", "O", "O", "O", "O", "O", "O", "O", "O", "O", "O", "O", "O", "O", "O", "Ca", "Ca", "Ca", "Zr", "Zr", "Zr", "Zr", "Zr", "Zr", "Ca", "Ca", "Ca", "O", "O", "O", "O", "O", "O", "O", "O", "O", "O", "O", "O", "O", "O", "O", "O", "O", "O", "Ca", "Ca", "Ca", "Zr", "Zr", "Zr", "Zr", "Zr", "Zr", "Ca", "Ca", "Ca", "O", "O", "O", "O", "O", "O", "O", "O", "O", "Zn", "Zn", "Zn", "Zn", "Zn", "Zn", "Zn", "Zn", "Zn", "Zn", "Zn", "Zn", "Zn", "Zn", "Zn", "Zn", "Zn", "Zn", "Zn", "Zn", "Zn", "Zn", "Zn", "Zn", "Zn", "Zn", "Zn", "Zn", "Zn", "Zn", "Zn", "Zn", "Zn", "Zn", "Zn", "Zn", "Zn", "Zn", "Zn", "Zn", "Zn", "Zn", "Zn", "Zn", "Zn", "Zn", "Zn", "Zn", "Zn", "Zn", "Zn", "Zn", "Zn", "Zn", "Zn", "Zn", "Zn", "Zn", "Zn", "Zn", "Zn", "Zn", "Zn", "Zn", "Zn", "Zn", "Zn", "Zn", "Zn", "Zn", "Zn", "Zn", "Zn", "Zn", "Zn", "Zn", "Zn", "Zn", "Zn", "Zn", "Zn", "Zn", "Zn", "Zn", "Zn", "Zn", "Zn", "Zn"], "positions_angstrom": [[-0.846, 11.922, 5.5], [-6.602, 11.922, 5.5], [-0.846, 3.932, 5.5], [-0.846, 8.054, 5.5], [-6.602, 8.054, 5.5], [4.909, 8.054, 5.5], [-3.098, 13.984, 5.687], [2.657, 5.993, 5.687], [-3.098, 5.993, 5.687], [-5.513, 9.988, 6.229], [0.242, 1.998, 6.229], [0.242, 9.988, 6.229], [-2.593, 7.918, 6.335], [-8.348, 7.918, 6.335], [3.162, 7.918, 6.335], [-2.593, 12.058, 6.335], [-8.348, 12.058, 6.335], [-2.593, 4.067, 6.335], [-5.456, 5.993, 6.01], [-5.456, 13.984, 6.01], [0.3, 5.993, 6.01], [-3.128, 9.988, 6.313], [-8.883, 9.988, 6.313], [2.628, 9.988, 6.313], [-4.534, 12.345, 7.431], [1.221, 4.354, 7.431], [-4.534, 4.354, 7.431], [-10.289, 7.632, 7.431], [1.222, 7.632, 7.431], [-4.534, 7.632, 7.431], [-1.828, 12.348, 8.133], [-7.583, 12.348, 8.133], [-1.828, 4.357, 8.133], [-7.583, 7.628, 8.133], [3.927, 7.628, 8.133], [-1.828, 7.628, 8.133], [-0.276, 9.988, 8.465], [-6.031, 9.988, 8.465], [-0.276, 1.998, 8.465], [-3.182, 13.983, 9.084], [2.573, 5.993, 9.084], [-3.182, 5.993, 9.084], [-5.693, 7.994, 9.065], [-11.448, 7.994, 9.065], [0.063, 7.994, 9.065], [-5.693, 11.983, 9.065], [0.062, 3.992, 9.065], [-5.693, 3.992, 9.065], [-2.555, 9.988, 9.221], [-8.31, 9.988, 9.221], [-2.555, 1.997, 9.221], [-5.532, 13.984, 9.666], [0.223, 5.993, 9.666], [-5.532, 5.993, 9.666], [-4.026, 11.525, 10.206], [1.729, 3.535, 10.206], [-4.026, 3.535, 10.206], [-4.026, 8.452, 10.206], [-9.781, 8.452, 10.206], [1.729, 8.452, 10.206], [-1.161, 11.504, 10.793], [-6.922, 11.511, 10.797], [-1.165, 3.521, 10.794], [-1.157, 8.465, 10.796], [-6.92, 8.473, 10.795], [4.584, 8.477, 10.79], [-8.428, 5.989, 11.33], [3.124, 5.992, 11.37], [-2.642, 6.002, 11.337], [-5.452, 10.001, 11.815], [0.3, 2.001, 11.83], [0.297, 9.982, 11.836], [-2.831, 8.003, 11.92], [-8.584, 8.006, 11.936], [2.93, 8.009, 11.929], [-2.821, 11.978, 11.921], [-8.583, 11.968, 11.935], [-2.839, 3.987, 11.928], [-6.079, 6.008, 11.909], [-6.037, 13.983, 11.914], [-0.307, 5.974, 11.893], [-3.148, 9.995, 12.507], [-8.897, 9.984, 12.566], [2.604, 9.993, 12.558], [-4.731, 12.308, 12.84], [1.024, 4.334, 12.861], [-4.73, 4.374, 12.852], [-10.499, 7.679, 12.822], [1.028, 7.62, 12.855], [-4.711, 7.626, 12.873], [-1.681, 12.342, 13.611], [-7.49, 12.281, 13.656], [-1.712, 4.422, 13.571], [-7.436, 7.491, 13.553], [4.055, 7.691, 13.626], [-1.744, 7.741, 13.651], [-0.145, 9.986, 14.418], [-6.073, 9.979, 14.358], [-0.234, 2.03, 14.452], [-8.366, 5.955, 15.071], [3.237, 5.983, 15.018], [-2.645, 6.06, 15.04], [-5.604, 7.968, 14.599], [-11.268, 7.962, 14.612], [0.235, 7.916, 14.634], [-5.505, 11.997, 14.621], [0.145, 4.093, 14.616], [-5.526, 4.044, 14.622], [-2.534, 9.922, 14.721], [-8.416, 10.166, 14.845], [-2.623, 1.917, 14.823], [-5.812, 13.971, 15.078], [-0.286, 6.033, 15.195], [-5.869, 5.999, 15.301], [-3.733, 11.757, 15.49], [1.88, 4.106, 15.591], [-3.728, 3.906, 15.47], [-3.875, 8.226, 15.545], [-9.469, 8.132, 15.452], [1.998, 7.94, 15.559], [2.242, 7.427, 17.602], [1.354, 4.704, 17.57], [0.239, 2.224, 18.017], [4.928, 7.756, 17.989], [0.709, 9.552, 18.065], [-0.358, 6.948, 17.974], [-1.287, 4.398, 18.016], [3.347, 9.887, 18.151], [-1.881, 9.194, 18.035], [-2.975, 6.483, 18.172], [-3.911, 3.983, 17.501], [-3.505, 11.377, 17.514], [-4.402, 8.697, 17.509], [-5.582, 6.149, 17.544], [-0.849, 11.71, 17.987], [-5.021, 13.581, 18.033], [-6.1, 10.997, 17.936], [-7.013, 8.41, 17.948], [-2.431, 13.89, 18.179], [-7.647, 13.238, 18.117], [-8.655, 10.517, 18.159], [-9.667, 8.086, 17.488], [2.128, 8.897, 20.301], [1.124, 6.392, 20.194], [0.074, 3.832, 20.311], [4.77, 9.288, 20.308], [0.578, 11.13, 20.28], [-0.484, 8.557, 20.328], [-1.496, 5.991, 20.321], [-2.578, 3.51, 20.274], [-2.036, 10.752, 20.297], [-3.108, 8.192, 20.226], [-4.165, 5.634, 20.336], [-3.617, 12.891, 20.311], [-4.618, 10.382, 20.129], [-5.676, 7.807, 20.275], [-0.978, 13.291, 20.276], [-5.155, 15.118, 20.282], [-6.215, 12.545, 20.318], [-7.214, 9.981, 20.307], [-8.305, 7.506, 20.269], [3.729, 6.768, 20.329], [2.664, 4.201, 20.256], [-9.888, 9.626, 20.332], [2.322, 7.342, 22.541], [1.276, 4.799, 22.541], [0.23, 2.256, 22.541], [4.938, 7.705, 22.541], [0.753, 9.521, 22.541], [-0.294, 6.978, 22.541], [-1.34, 4.436, 22.541], [3.369, 9.884, 22.541], [-1.863, 9.158, 22.541], [-2.91, 6.615, 22.541], [-3.956, 4.072, 22.541], [-3.433, 11.337, 22.541], [-4.479, 8.794, 22.541], [-5.526, 6.252, 22.541], [-0.817, 11.7, 22.541], [-5.003, 13.516, 22.541], [-6.049, 10.974, 22.541], [-7.095, 8.431, 22.541], [-2.386, 13.88, 22.541], [-7.619, 13.153, 22.541], [-8.665, 10.61, 22.541], [-9.712, 8.068, 22.541], [2.148, 8.915, 24.912], [1.102, 6.373, 24.912], [0.055, 3.83, 24.912], [4.764, 9.279, 24.912], [0.578, 11.095, 24.912], [-0.468, 8.552, 24.912], [-1.514, 6.01, 24.912], [-2.561, 3.467, 24.912], [-2.038, 10.732, 24.912], [-3.084, 8.189, 24.912], [-4.131, 5.646, 24.912], [-3.607, 12.911, 24.912], [-4.654, 10.368, 24.912], [-5.7, 7.826, 24.912], [-0.991, 13.274, 24.912], [-5.177, 15.09, 24.912], [-6.223, 12.548, 24.912], [-7.27, 10.005, 24.912], [-8.316, 7.463, 24.912], [3.718, 6.736, 24.912], [2.671, 4.194, 24.912], [-9.886, 9.642, 24.912]]}, "notes_on_the_results": {"warnings": ["To fit the cell, the film's area is enlarged by over 5%. The metal's surface energy is that strained film's. The comparison with measurements used unstrained ones, so it doesn't test this one.", "The work to part, the contact angle and any cap on the work of adhesion are the strained film's too. A thick film or a drop would shed the strain, and its values would need a less strained cell."]}, "run_times": ["search of a film's placings with PET-MAD (208 atoms): 193 s on 16 vCPUs (AMD EPYC).", "r²SCAN+rVV10 relaxation of a slab, 5 runs (88 to 208 atoms): 117 to 1,207 s each on 16 vCPUs (AMD EPYC, Intel Xeon).", "r²SCAN+rVV10 levels of a slab (208 atoms): 252 s on 16 vCPUs (AMD EPYC).", "r²SCAN+rVV10 relaxation of a metal's crystal and slab, 4 runs (2 to 8 atoms): 11 to 50 s each on 16 vCPUs (AMD EPYC, Intel Xeon)."]}